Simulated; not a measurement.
{"formula": "Pu3Al", "space_group": "Pm-3m", "property": "optical response and colour of a metal", "method": {"name": "r²SCAN", "program": "dft", "known_error": "In our tests on 21 metals, its reflectance near 633 nm missed the measured one by 4 percentage points in the median, but by 19 to 28 in copper, TiN and AuAl₂, and in an earlier test by 38 in VN."}, "notes": ["The spectrum is that of independent particles, without local fields or spin–orbit coupling. The free electrons' damping isn't calculated, but taken as 0.1 eV. The transitions between bands are smeared by 0.1 eV, and their lifetimes, which would smooth peaks and dips, are left out.", "A reflectance is a flat surface's at normal incidence, and the colour is that of its mirror reflection in daylight. They and ε are means over polarisations. The film is free-standing and has that mean ε, and the sunlight is AM1.5G. The sphere is far smaller than the wavelength, and a value for a range is a mean over photon energy.", "These are the figures of the magnetic order that is given, and can change much with that order. The plasma energy and colour can be far off if the moments are false. Correlation, which makes the electrons of a narrow f band heavier, is left out, so the real plasma energies are probably lower. r²SCAN misplaces the f levels of Pu, so the transitions from or to them are unreliable.", "The lowest plasmon is taken as the first energy at which ε₁ rises through zero with an ε₂ under 2, or under 5 if that zero is sharp. The strongest peak of energy loss can lie far higher. Over 8 eV ε₁ often grazes zero, so the plasmon can be many eV wide, and another zero could have counted. Its energy hasn't been tested against measurement.", "The remaining notes are on the crystal's structure and ground state.", "A partly filled 5f shell has several states in r²SCAN, and a calculation can end in one that is up to 0.1 eV per atom above the lowest, with another gap and another ranking of the magnetic orders. In our tests, r²SCAN's volumes for metals with moments on plutonium ran from 6% too small to 10% too large.", "The ground state's moments on plutonium are the spins alone, without the orbital moments that spin–orbit coupling brings. The real moments on plutonium, and their order, may be quite different, and in many such metals they vanish.", "DFT can miss strong correlation in the 5f bands of plutonium, so the real states at the Fermi level may be quite different.", "r²SCAN can give a metal moments that are too large, or that the real one lacks, and can choose the wrong order."], "caution": "The crystal's structure or ground state is in some doubt; see the notes after the results.", "values": {"unscreened_plasma_energy_of_free_electrons_eV": 3.18, "lowest_plasmon_eV": 11.74, "interband_onset_eV": null, "reflectance_percent": {"450 nm": 60, "550 nm": 58, "633 nm": 62, "650 nm": 63}, "permittivity_at_633_nm": {"ε1": -4.9, "ε2": 27}, "interband_ε2": {"0.5 eV": 36, "0.75 eV": 46, "1 eV": 47, "1.25 eV": 35, "1.5 eV": 36, "2 eV": 26, "3 eV": 13, "5 eV": 7.5}, "plasmonic_quality_−ε1/ε2_at_633_nm": 0.18, "colour_CIELAB": {"L*": 81, "a*": 1, "b*": -1, "C*": 1}, "sunlight_absorbed_by_an_opaque_piece_percent": 39, "daylight_through_a_10_nm_film_percent": 18, "absorption_of_a_small_sphere_in_water_um2_per_um3": {"400 to 700 nm": 13, "700 to 1350 nm": 3.6}, "mean_interband_ε2_from_800_to_2500_nm": 41}, "structure": {"cell": {"a": 4.645}, "sites": [["Pu", "3c", 0, 0.5, 0.5], ["Al", "1a", 0, 0, 0]], "relaxed_in": "r²SCAN", "starting_structure": "a calculated one from the Open Quantum Materials Database"}, "ground_state": {"method": "r²SCAN", "program": "dft", "energy_above_hull_meV_per_atom": 0, "magnetic_order": "ferromagnetic"}, "notes_on_the_results": {"notes": ["The mean ε₁ first rises through zero at 0.46 eV, but with an ε₂ of 45 that is too damped to count as a plasmon. The lowest zero that is sharp, or has little loss, is the plasmon at 11.74 eV.", "Up to 8 eV, the mean ε₂ of the transitions between bands has a local peak of 46 at 0.9 eV. It is already over 1 at 0.3 eV, the lowest energy that is looked at, so no onset is given. A clear window, in which it stays under 1 just above the plasmon, is looked for only where the plasmon lies under 5 eV.", "The absorption of a small sphere of it in water has no strong, clear peak between 0.5 and 5 eV, but rises to 72 μm² per μm³ by 5 eV. The sphere's plasmon needs ε₁ near −3.5 and a small ε₂.", "The remaining notes are on the crystal's structure and ground state.", "Spin–orbit coupling takes the ground state's density of states at the Fermi level from 0.66 to 1.03 per eV per atom. So large a change may come from a sharp peak, and is then unreliable."]}, "run_times": {"this_property": ["r²SCAN single point with independent-particle optics (4 atoms, 2,000 k-points, 65 empty bands, spin-polarised): 6.6 min on 4 vCPUs (AMD EPYC)."]}}